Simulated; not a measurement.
{"formula": "MgGeO3", "space_group": "Pbca", "property": "point defect", "of": {"defect": "Ge on Mg's site", "site": ["Mg", "8c", 0.1506, 0.1233, 0.1569]}, "method": {"name": "r²SCAN supercell at one k-point, searched from several starting structures in PBEsol, relaxed in VASP, given its energies by single points in our DFT code, corrected for its size, and set against HSE06's band edges", "program": "VASP 6.6.1 for the supercells' structures, with our DFT code for their energies, our DFT code for the band edges and the permittivity, and pydefect 0.10.1 for the correction", "known_error": "This sort of defect wasn't checked systematically, but donors' levels deeper than 0.1 eV were 0.4 eV from measured ones on average, and anion vacancies' 0.6 eV; formation energies were 0.5 eV off for Schottky and Frenkel pairs, nearly all in halides, and a like calculation of neutral oxygen vacancies was 0.8 eV off. All those tests but the oxygen vacancies' had VASP's energies for the supercells, and not our DFT code's. The cells weren't relaxed again in our DFT code, which would usually change the energies only slightly. A capture's relaxation and emission peak are more sensitive to that."}, "notes": ["Charges from +2 to 0 were calculated, in a supercell of 160 atoms whose images lie 10.4 Å apart. There, at one mean-value k-point, away from Γ, VASP relaxed twelve defect structures with PBEsol, and then, with r²SCAN, the best at each charge that the defect held. A relaxation stops, often at its first step in the second functional, once it is predicted to gain under 4 meV more in the first or 8 meV in the second, and that gain is counted. One that runs out of steps may have up to 50 meV left. The size correction (after Kumagai and Oba) uses a static permittivity of 7.6 to 8.0 by axis. Of two sites it is on the one that is lowest at a charge of +2, by 0.62 eV in PBEsol. Its other charges were started only there, and on another site its levels may differ.", "The remaining notes are on the crystal's structure and ground state.", "A real form can lie above another if it is made at high pressure or temperature. DFT can also misrank two forms, as r²SCAN puts rutile above anatase, and hcp Co above bcc.", "The gap in r²SCAN is typically 20 to 30% too narrow, by our tests."], "caution": "Some of these results are doubtful; see the notes after them.", "values": {"host_band_gap_eV": 4.99, "stable_charges": [2, 0], "further_charges_may_be_stable": true, "transition_levels": [{"charges": "+2/0", "above_valence_band_eV": 3.57, "below_conduction_band_eV": 1.43}], "formation_energy_with_fermi_level_at_valence_band_top_eV": {"+2": -5.08, "+1": -1.32, "0": 2.06}, "formation_energy_with_fermi_level_in_mid_gap_eV": -0.08, "growth_for_these_energies": {"favours_the_defect": "most", "chemical_potentials_from_elements_at_0_K_eV": {"Ge": 0.0, "Mg": -3.54}, "in_equilibrium_with": ["elemental Ge", "solid GeO₂ from the Materials Project"]}, "opposite_growth": {"chemical_potentials_from_elements_at_0_K_eV": {"Ge": -3.28, "Mg": -5.15}, "in_equilibrium_with": ["O₂ gas at 1000 K and 1 bar", "solid Mg₂GeO₄ from the Materials Project"], "adds_to_formation_energy_eV": 1.68}, "capture_of_a_carrier": {"charge_before": 0, "captures": "hole", "zero_phonon_line_eV": 3.38, "relaxation_energy_eV": 1.23, "mean_phonon_energy_meV": 66, "huang_rhys_factor": 18.7, "classical_barrier_to_nonradiative_capture_eV": 0.94, "emission_peak_if_radiative_eV": 2.15, "emission_width_at_300_K_eV": 0.72}}, "structure": {"cell": {"a": 5.344, "b": 18.852, "c": 8.947}, "sites": [["Mg", "8c", 0.1506, 0.1233, 0.1569], ["Mg", "8c", 0.1583, 0.1222, 0.5115], ["Ge", "8c", 0.0406, 0.7293, 0.6547], ["Ge", "8c", 0.1939, 0.0278, 0.8398], ["O", "8c", 0.0195, 0.6791, 0.1596], ["O", "8c", 0.0335, 0.6871, 0.4853], ["O", "8c", 0.1283, 0.5557, 0.678], ["O", "8c", 0.1616, 0.1931, 0.7085], ["O", "8c", 0.1696, 0.5696, 0.988], ["O", "8c", 0.184, 0.5647, 0.3379]], "relaxed_in": "r²SCAN", "starting_structure": "a calculated one from the Materials Project"}, "ground_state": {"method": "r²SCAN", "program": "our DFT code", "energy_above_hull_meV_per_atom": 6, "magnetic_order": "none"}, "notes_on_the_results": {"notes": ["Aligned by the mean electrostatic potential, HSE06's valence-band top lies 0.84 eV below r²SCAN's, and its conduction-band bottom 0.31 eV above r²SCAN's, whose gap is 3.84 eV with the supercell's settings. Unless it is said below, a deep level stays put while those edges move, so its depth changes by that edge's shift.", "The formation energies and levels are from single points in our DFT code with r²SCAN, at the same k-point, on the structures that VASP relaxed: the perfect cell's and the defect's at charges of +2, +1 and 0. The elements' energies are our DFT code's too, as the chemical potentials are. The structures, the spins, the orbitals that decide which states count and the relaxation that follows a capture are VASP's. So are r²SCAN's own gap and band edges above, and the energy by which the perfect crystal traps a carrier, which therefore compares only roughly with the energies here.", "The level (+2/0) takes more than one electron at once (negative U), and there the charge +1 lies 0.19 eV higher.", "At a charge of +2, it has 6 O at 1.88 to 1.98 Å, where Mg had 6 O at 2.01 to 2.15 Å. At a charge of 0, it has 5 O at 2.01 to 2.37 Å, where Mg had 6 O at 2.01 to 2.15 Å (of which 1 O is now 2.48 Å away).", "At a charge of 0 the defect can capture a hole from the valence-band top, which frees 3.38 eV. The atoms then move, by 2.7 amu^½ Å in mass-weighted distance, and give 1.23 eV to phonons, so the emission peaks at 2.15 eV. Of that relaxation, 0.23 eV is the correction for the cell's size, mostly for the ions' polarisation beyond it. The motion and its forces are only those within the cell. By the forces that set off that motion, the phonons' mean energy is 66 meV, and so the Huang–Rhys factor is 19. That makes the band 0.67 eV wide at half its height in the cold, and 0.72 eV at 300 K. The two states' parabolas cross 0.94 eV up, which is the classical barrier to capture without light. Any error in HSE06's gap passes into these energies. This capture is at the level (+1/0), 3.38 eV above the valence-band top and 1.61 eV below the conduction-band bottom. That isn't among the levels above, since the state at a charge of +1 misses being stable by 0.19 eV where it comes nearest. In that state, with one unpaired electron and 38% of the atoms' spin on one Ge, it has 6 O at 1.93 to 2.21 Å, where Mg had 6 O at 2.01 to 2.15 Å. Stiff modes rule the phonons' mean energy, so the Huang–Rhys factor is a lower bound. The hole is taken from its band's edge, though by this method it first traps itself in this crystal, by 0.96 eV, which would lower the zero-phonon line by as much. In our tests in GaN, this method's emission peaks were 0.15 to 0.9 eV too low.", "No run was made at a negative charge, since the search stops where PBEsol shows no level of the defect's own for more electrons, so such a state isn't ruled out.", "O₂ is taken as no richer than at 1000 K and 1 bar, and all else is at 0 K. With the Fermi level less than 2.54 eV above the valence-band top its energy is below zero, so it would form until it had pushed the Fermi level back.", "Only the nearest neighbours are listed, so longer bonds may be left out. HSE06 often makes so wide a gap too narrow, by a few tenths of an eV or, in the widest, by over 2 eV, so levels may lie further from one edge or both than is given, and one just inside the true gap may be missed. The edges' error also passes into the formation energies of charged states, and of those with a shallow or localised carrier.", "The remaining notes are on the crystal's structure and ground state.", "The crystal lies 6 meV per atom above another structure of this formula, a measured one (COD 9000963) in space group C2/c."]}, "run_times": {"this_property": ["Our DFT code, r²SCAN single point (80 atoms, 12 k-points): 13 s on 16 vCPUs (AMD EPYC).", "Our DFT code, r²SCAN single point, 4 runs (160 atoms, 1 k-point): from 2.3 min (charged cell) to 13 min on 4 vCPUs (Intel Xeon), summing to 25 min.", "Our DFT code, HSE06 single point (80 atoms, 8 k-points): 3.9 min on 32 vCPUs (AMD EPYC).", "Our DFT code, r²SCAN single point with band energies (80 atoms, 24 k-points, bands at 4 k-points): 32 s on 16 vCPUs (AMD EPYC).", "Our DFT code, r²SCAN DFPT Γ-point phonons, permittivity and Born charges with their ground state (80 atoms, 12 k-points, further k-points of its own for the field's response): 18 min on 16 vCPUs (Intel Xeon).", "pydefect, finite-size charge corrections, 11 runs: 2 to 3 s each on 4 vCPUs, summing to 29 s.", "Its runs, timed or not, include those on the perfect crystal, and any on an element, but not those behind its hull of competing phases."]}}